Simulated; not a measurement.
{"formula": "In2CrF5", "space_group": "P-1", "property": "lattice thermal conductivity", "of": {"temperature_K": 600}, "method": {"name": "the phonons' Boltzmann equation with three-phonon, four-phonon and isotope scattering but none by spins, and wave-like tunnelling between branches, on forces from r²SCAN+U+rVV10", "program": "The DFT code, phono3py 4.13 and FourPhonon 1.3, with our own scripts for the force constants", "known_error": "In our tests near 300 K, some in PBEsol, crystals that were too anharmonic for this method or had imaginary modes came out at 0.3 to 4 times the measured value."}, "notes": ["The crystal is taken as perfectly ordered, and any mixing of its elements on one kind of site, as in a solid solution, would usually lower the conductivity, and greatly if their masses differ widely.", "The forces are those of the ferromagnetic state that was calculated, at 0 K. Heat that the spins carry is left out, and so is their scattering of phonons. That scattering would lower the lattice's part, above all where the spins are disordered. In our test at 300 K, MnF₂, MnO and MnTe, and NiO and Fe₂O₃ with a U, came out at 0.7 to 1.4 times their measured conductivities, but Cr₂O₃ at 3.4 times.", "An element's sites are numbered in the order in which the structure lists them.", "Wavevectors q are in the reciprocal axes of the conventional cell.", "The remaining notes are on the crystal's structure and ground state.", "In our tests on five chlorides and bromides, the gap in r²SCAN with a U was up to 1.5 eV too narrow. We have tested no fluoride, whose gap may be several eV too narrow.", "r²SCAN+U+rVV10 can choose the wrong magnetic order, or give one to a crystal that really has none."], "caution": "Some of these results are doubtful; see the notes after them.", "structure": {"cell": {"a": 5.505, "b": 7.258, "c": 7.449, "alpha": 114.78, "beta": 108.3, "gamma": 97.86}, "sites": [["In", "2i", 0.3155, 0.1075, 0.6271], ["In", "2i", 0.3366, 0.6521, 0.6723], ["Cr", "1a", 0, 0, 0], ["Cr", "1c", 0, 0.5, 0], ["F", "2i", 0.1466, 0.3866, 0.7916], ["F", "2i", 0.1415, 0.7784, 0.0319], ["F", "2i", 0.1866, 0.1883, 0.3044], ["F", "2i", 0.3079, 0.1105, 0.9674], ["F", "2i", 0.341, 0.5643, 0.2248]], "relaxed_in": "r²SCAN+U+rVV10 (U = 1 eV on Cr)", "starting_structure": "a guess, made by putting other elements into another crystal's structure, and relaxing or resizing it with learned potentials"}, "values": {"conductivity_W_per_m_K": null}, "ground_state": {"method": "r²SCAN+U+rVV10", "program": "dft", "energy_above_hull_meV_per_atom": 15, "magnetic_order": "ferromagnetic", "kind_of_order_is_decided_in_this_method": false}, "notes_on_the_results": {"notes": ["The conductivity isn't settled, since at 600 K the calculated widths of its phonons are on average 26.3% of their frequencies, counting none as over 100%, and we trust this perturbation theory only up to 8%. Without four-phonon scattering, whose calculated rates are unsure once they are so high, the mean width would be 13.7%. The fitted force constants give no imaginary phonon.", "The solution itself came to 0.64 W/(m K), as a mean over directions. That and the figures below may be far off, and count as no values. In our tests, crystals that were too anharmonic mostly came out at 0.4 to 0.9 times their measured conductivities, but CuI at 4 times. The force constants were fitted to the forces in 142 randomly displaced supercells, with Born charges found by perturbation theory with PBEsol+U, on the crystal as relaxed in that, with a U of 2.8 eV on Cr.", "By direction, the solution came to 0.57 W/(m K) along a, 0.88 along b and 0.53 along c, and its principal values are 0.47, 0.58 and 0.88. The lowest lies 18° from the normal to a and b.", "The heat capacity is 2.62 MJ/(m³ K). In displacements as large as classical thermal motion's, the cubic forces are 29% of the harmonic ones. The strongest bonds set that figure, which says little of a loosely held atom. Over all the modes, most of which carry little heat, the phonons' widths are on average 26.3% of their frequencies, and would be 13.7% without four-phonon scattering. Four-phonon collisions make 35% of the scattering of those that carry the heat.", "Half of the heat is carried by phonons below 164 cm⁻¹, and nine tenths below 427, in a spectrum that reaches 569. Half is carried by free paths of over 0.60 nm, in modes that hold 3.2% of the heat capacity. Half is carried by phonons that are faster than 1.9 km/s, and half by those that live longer than 0.22 ps. These medians follow whichever modes still carry the heat, so more scattering can raise them.", "By frequency, in steps of 100 cm⁻¹ from zero, the shares of the heat are 43, 9, 7, 22, 13 and 6%. By branch, counted from the lowest at each wavevector, the first 6 carry 11, 11, 7, 2, 1 and 2%, and the other 42 together 65%.", "These are the 8 modes with the largest shares of the heat on this mesh of 441 wavevectors, each with its number of equivalent wavevectors, its frequency, speed and lifetime, and their joint share: branch 3 at q = (0, 1/7, 0), ×2, 29 cm⁻¹, 3.6 km/s, 1.4 ps, 1.4%; branch 2 at q = (1/9, 0, 0), ×2, 13 cm⁻¹, 2.1 km/s, 3.8 ps, 1.3%; branch 1 at q = (1/9, −1/7, 0), ×2, 16 cm⁻¹, 2.2 km/s, 3.6 ps, 1.2%; branch 3 at q = (1/9, 0, −1/7), ×2, 27 cm⁻¹, 3.0 km/s, 1.7 ps, 1.1%; branch 3 at q = (1/9, 0, 0), ×2, 25 cm⁻¹, 3.0 km/s, 1.6 ps, 1.1%; branch 1 at q = (0, 0, 1/7), ×2, 12 cm⁻¹, 1.9 km/s, 4.1 ps, 1.1%; branch 2 at q = (0, 0, 1/7), ×2, 17 cm⁻¹, 2.1 km/s, 3.2 ps, 1.0%; branch 2 at q = (1/9, −1/7, 0), ×2, 20 cm⁻¹, 2.1 km/s, 2.8 ps, 0.9%. The modes nearest Γ also stand for the longer waves that the mesh misses, so their shares, and those of the lowest frequencies, depend on the mesh. The four-phonon rates are sampled at random, so the lifetime and share of a mode that is scattered mostly that way can be far off.", "It would be 21% higher without four-phonon scattering, the same with one isotope of each element, and 1% lower by relaxation times, which treat every collision as resisting the flow. Tunnelling between modes gives 70% of it, or 0.45 W/(m K), which is left out of the shares of the heat above. Our own correction for the longest sound waves, which phono3py's mesh samples poorly, gives 2% of the conductivity. In grains of 100 nm, whose walls scatter every phonon, it is 0.64 W/(m K), or 100% as much. That includes 0.45 W/(m K) of tunnelling, which was calculated again with the walls' scattering added to the modes' widths. Of the heat in those grains, tunnelling aside, half is carried below 169 cm⁻¹ and nine tenths below 427, and the lowest three branches carry 28%. With tunnelling, the conductivity within such a grain is 0.57 W/(m K) along a, 0.87 along b and 0.53 along c. Tunnelling isn't calculated again for the mean values without four-phonon scattering and with one isotope of each element, but is held at 0.45 W/(m K).", "By the fitted force constants, the lowest optical mode at Γ is 33 cm⁻¹, moving the atoms mostly along b, with 98% of its kinetic energy on In (54% on In2 and 44% on In1); and the lowest mode of the waves that double the cell, at q = (1/2, 1/2, 1/2), is 21 cm⁻¹, with 86% of its kinetic energy on In (66% on In2 and 20% on In1). Under 40 cm⁻¹ the fit can be off by tens of cm⁻¹, and can hide a weak instability. A mode can be low because its atoms are heavy, so these shares needn't show which atom is held most loosely.", "At 600 K its phonons are strongly damped. Heat then also shifts their frequencies, which is left out, and can change the value by a third or more.", "A separate calculation of its harmonic spectrum, by frozen waves, found no imaginary mode at its own wavevectors.", "The remaining notes are on the crystal's structure and ground state.", "The magnetic order is undecided, since the lowest states are too close to rank with confidence.", "The gap depends on the order: in r²SCAN+U+rVV10 and on the same k-points, another state, with opposed spins and no net moment, has a gap that is 0.12 eV wider."]}, "run_times": {"this_property": ["Drawing of randomly displaced supercells: 3 s on 4 vCPUs (Intel Xeon).", "r²SCAN+U+rVV10 single point, 146 runs (spin-polarised): from 43 s (48 atoms, 36 k-points) to 5.2 min (80 atoms, 50 k-points) on 16 vCPUs, summing to 4.2 h.", "PBEsol+U single point, 4 runs (16 atoms, 36 k-points, spin-polarised): from 14 s to 16 s on 4 vCPUs (AMD EPYC), summing to 58 s.", "PBEsol+U single point (16 atoms, 256 k-points, spin-polarised): 30 s on 16 vCPUs (AMD EPYC).", "PBEsol+U search for the lowest filling of the orbitals, 2 runs (16 atoms, 12 k-points, spin-polarised, light settings): 7 to 10 s each on 4 vCPUs (AMD EPYC).", "PBEsol+U relaxation, 3 runs (16 atoms, spin-polarised): from 23 s to 28 s (both of those: 80 k-points, 6 steps) on 16 vCPUs (AMD EPYC), summing to 74 s.", "PBEsol+U single point with band energies, 2 runs (16 atoms, 175 k-points, spin-polarised): 20 s (bands at 44 k-points) and 46 s (bands at 296 k-points) on 16 vCPUs (AMD EPYC).", "PBEsol+U DFPT permittivity and Born charges with their ground state (16 atoms, 175 k-points, 288-point k-mesh for the density and further k-points of its own for the field's response, spin-polarised): 6.0 min on 32 vCPUs (AMD EPYC).", "phono3py and FourPhonon, phonon Boltzmann transport with three-phonon scattering and randomly sampled four-phonon processes, after a fit of force constants to given forces (16 atoms, 441 three-phonon q-points): 9.8 min on 16 vCPUs (AMD EPYC).", "Together these used 75 vCPU-hours."]}}